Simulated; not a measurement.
{"formula": "CsFe2SnCl8", "space_group": "C2/m", "property": "Bader charges", "method": {"name": "r²SCAN+U+rVV10 (U = 2.5 eV on Fe), with Bader's analysis of the density", "program": "our DFT code", "known_error": "In our tests on over 100 crystals, our DFT code's and VASP's mean charges of an element differed by 0.01 e in the median, and by about 0.3 e at most, in perchlorates, where our DFT code's match a calculation with all the electrons."}, "notes": ["A Bader charge is not an oxidation state: in a salt it's usually smaller, and in an alloy it also counts how the atoms share the space.", "Our own script averages the atoms' charges, and gives any maximum of the density on a bond between two like atoms of a non-metal or metalloid to those atoms.", "Electrons between the atoms, as in an electride, count as an atom's unless the density has a maximum there.", "The values leave out spin–orbit coupling.", "The remaining notes are on the crystal's structure and ground state.", "r²SCAN+U+rVV10 can choose the wrong magnetic order, or give one to a crystal that really has none."], "caution": "The crystal's structure or ground state is in some doubt; see the notes after the results.", "structure": {"cell": {"a": 12.536, "b": 6.973, "c": 8.562, "beta": 111.39}, "sites": [["Cs", "2a", 0, 0, 0], ["Fe", "4i", 0.2186, 0, 0.6783], ["Sn", "2d", 0, 0.5, 0.5], ["Cl", "4i", 0.1594, 0, 0.4017], ["Cl", "4i", 0.4118, 0, 0.7757], ["Cl", "8j", 0.1456, 0.2568, 0.7673]], "relaxed_in": "r²SCAN+U+rVV10 (U = 2.5 eV on Fe)", "starting_structure": "a calculated one from the Alexandria database"}, "values": {"mean_charges_e": {"Cs": 0.9, "Fe": 1.49, "Sn": 1.39, "Cl": -0.66}, "mean_basin_volumes_Å3": {"Cs": 39.0, "Fe": 11.9, "Sn": 24.4, "Cl": 32.4}}, "ground_state": {"method": "r²SCAN+U+rVV10", "program": "our DFT code", "energy_above_hull_meV_per_atom": 163, "magnetic_order": "ferromagnetic", "kind_of_order_is_decided_in_this_method": false}, "notes_on_the_results": {"notes": ["The remaining notes are on the crystal's structure and ground state.", "The magnetic order is undecided, since the lowest states are too close to rank with confidence.", "The ground state's Fermi level lies about 0.2 eV above a gap of about 1.0 eV, with 1 electron between them for every 12 atoms, and about 0.1 eV below a gap of about 1.4 eV, with 1 hole between them for every 12 atoms.", "The crystal comes out as a metal with its U, which suits insulators: a U favours moments, and an order of charges or orbitals that would open a gap can be missed."]}, "run_times": {"this_property": ["Our DFT code, r²SCAN+U+rVV10 single point with Bader charges (12 atoms, 288 k-points, spin-polarised): 95 s on 16 vCPUs (Intel Xeon)."]}}